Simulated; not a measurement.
{"formula": "LaFe9Si4", "space_group": "I4/mcm", "property": "pair of antisites", "of": {"defect": "Fe and Si on each other's sites", "charge": 0}, "method": {"name": "r²SCAN supercell, relaxed in a fixed cell", "program": "dft", "known_error": "It wasn't checked against measurement; in our tests larger cells changed it by up to 0.52 eV, and may change it by more where the two atoms aren't neighbours or leave their sites."}, "notes": ["Two nearby atoms of unlike elements, from among Fe, La and Si, were exchanged in a ferromagnetic supercell of 56 atoms that repeats every 8.2 Å, and all atoms were relaxed in the fixed cell.", "An element's sites are numbered in the order in which the structure lists them.", "The remaining notes are on the crystal's structure and ground state.", "r²SCAN puts the magnetic metals Cr, Fe and Co too low in energy beside many of their compounds, so one that has been made can seem unstable, most of all where that element is among its competing phases.", "r²SCAN can give a metal moments that are too large, or that the real one lacks, and can choose the wrong order."], "values": {"energy_to_exchange_two_nearby_atoms_eV": 0.6}, "structure": {"cell": {"a": 8.052, "c": 11.68}, "sites": [["La", "4a", 0, 0, 0.25], ["Fe", "4d", 0, 0.5, 0], ["Fe", "16k", 0.0635, 0.2029, 0], ["Fe", "16l", 0.1148, 0.6148, 0.3219], ["Si", "16l", 0.1786, 0.6786, 0.1201]], "relaxed_in": "r²SCAN", "starting_structure": "a calculated one from the Materials Project"}, "ground_state": {"method": "r²SCAN", "program": "dft", "energy_above_hull_meV_per_atom": 33, "magnetic_order": "ferromagnetic"}, "notes_on_the_results": {"notes": ["The cheapest pair that stays exchanged is Fe1–Si (2.47 Å), whose exchange takes 0.60 eV.", "The mean distance to the atoms that were nearest to each site goes from 2.46 to 2.45 Å with Si on Fe1's site (9 Fe and 3 Si) and from 2.51 to 2.51 Å with Fe on Si's site (1 Si and 8 Fe, which end at 2.41 to 2.57 Å).", "The exchanged atoms' moments: Fe +2.8 μB, against +2.6 on its own site. Each is counted in a sphere whose size follows the atom's shortest bond, so part of a change can come from that. It changes the crystal's net moment by −0.75 μB.", "A learned potential (PET-OMat) gave DFT its first guesses, and found no other low minimum by pushing the atoms around this pair, leaving aside any in which it goes back. Also relaxed: Fe2–Si (2.51 Å), 0.04 eV higher; Fe2–Si (2.58 Å), 0.04 eV higher; Fe3–Si (2.51 Å), 0.25 eV higher; Fe3–Si (2.47 Å), 0.31 eV higher; Fe3–Si (2.45 Å), 0.33 eV higher; Fe3–La (5.11 Å), 4.70 eV higher; Fe2–La (5.16 Å), 5.20 eV higher. Part of that comparison is only on the relaxation's coarser k-points. La–Si (3.33 Å), Fe2–La (3.38 Å), Fe3–La (3.34 Å), another La–Si (3.33 Å) and another Fe2–La (3.38 Å) don't count, since on relaxing one of the two atoms goes back to its own site. Further pairs were relaxed only with that potential, which puts Fe1–La (4.97 Å) and La–Si (5.85 Å) higher, though it can misrank them."]}, "run_times": {"this_property": ["The learned potential PET-OMat, relaxations of a supercell with an antisite pair, 2 runs (56 atoms): 49 s (10 defect positions) and 90 s (5 defect positions) on 16 vCPUs.", "r²SCAN relaxation in a fixed cell, 13 runs (56 atoms, 32 k-points, spin-polarised): from 96 s (4 steps) to 11 min (27 steps) on 16 vCPUs (AMD EPYC), summing to 58 min.", "r²SCAN single point, 16 runs (spin-polarised): from 17 s (28 atoms, 4×4×4 k-mesh) to 9.6 min (56 atoms, 192 k-points) on 16 vCPUs (AMD EPYC), summing to 59 min.", "Together these used 32 vCPU-hours.", "Its runs, timed or not, include those on the perfect crystal."]}}